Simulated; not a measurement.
{"formula": "Li2PtH2", "space_group": "Immm", "property": "Seebeck coefficient against doping and temperature", "of": {"carriers": "holes"}, "method": {"name": "Boltzmann equation at a constant relaxation time, on r²SCAN's bands with spin–orbit coupling", "program": "The DFT code and BoltzTraP2 26.3.1", "known_error": "In our tests on six undoped semimetals at 300 K, it had the wrong sign in four, and missed the measured coefficients by 9 to 177 μV/K. In later tests with the DFT code on ScAs and WSi₂, whose bands overlap by over 1 eV, it had the right signs, and missed their small coefficients by up to 7 μV/K. Our only test on a doped crystal whose bands overlap by over 0.1 eV in r²SCAN was Cu₃SbSe₄, which is really a semiconductor, and there it missed measured coefficients by up to 340 μV/K."}, "notes": ["Each mass is that of one parabolic band with as many holes and the same conductivity or Seebeck coefficient. Those are of the holes alone, and count the undoped crystal's own among them.", "While one sign of carrier conducts, the coefficient depends on how the relaxation time changes with energy, and not on its length. The second set of values has scattering in proportion to the density of states, which in doped crystals missed measurements by more, nearly always falling short, and sometimes had the wrong sign. Among undoped semimetals it had the measured sign in CoSi, NbP, NbAs, TaAs and ScAs, but on r²SCAN's bands not in Fe₂VAl.", "Doping only moves the Fermi level in the static crystal's bands, which is crude at 10²¹ per cm³. Phonon drag and polarons are left out, and whether the crystal can be so doped or so heated isn't calculated."], "caution": "Some of these results are doubtful; see the notes after them.", "structure": {"cell": {"a": 3.02, "b": 3.241, "c": 10.052}, "sites": [["Li", "4i", 0, 0, 0.3619], ["Pt", "2a", 0, 0, 0], ["H", "4i", 0, 0, 0.1641]], "relaxed_in": "r²SCAN", "starting_structure": "a calculated one from the Materials Project"}, "values": {"net_doping_per_cm3": [1e+18, 1e+19, 1e+20, 1e+21], "seebeck_coefficient_microvolt_per_K": {"300 K": [6, 6, 5, 2], "600 K": [12, 11, 11, 5], "900 K": [13, 13, 13, 8]}, "seebeck_coefficient_with_scattering_by_density_of_states_microvolt_per_K": {"300 K": [10, 10, 9, 2], "600 K": [18, 18, 17, 4], "900 K": [21, 21, 20, 5]}, "seebeck_coefficient_by_axis_microvolt_per_K": {"a": {"300 K": [15, 14, 13, 6], "600 K": [29, 29, 28, 14], "900 K": [38, 38, 36, 23]}, "b": {"300 K": [-5, -5, -5, -5], "600 K": [-10, -10, -10, -10], "900 K": [-16, -16, -16, -15]}, "c": {"300 K": [-6, -6, -6, -7], "600 K": [-8, -8, -9, -13], "900 K": [-12, -12, -13, -18]}}, "conductivity_over_relaxation_time_1e18_per_ohm_m_s": {"300 K": [350, 350, 350, 370], "600 K": [340, 340, 350, 370], "900 K": [340, 340, 340, 370]}, "conductivity_over_relaxation_time_by_axis_1e18_per_ohm_m_s": {"a": {"300 K": [570, 570, 590, 700], "600 K": [560, 560, 580, 690], "900 K": [550, 550, 570, 670]}, "b": {"300 K": [450, 450, 440, 400], "600 K": [450, 450, 440, 400], "900 K": [450, 450, 440, 410]}, "c": {"300 K": [21, 21, 21, 18], "600 K": [20, 20, 20, 18], "900 K": [20, 20, 20, 18]}}, "undoped_seebeck_coefficient_microvolt_per_K": {"300 K": 6, "600 K": 12, "900 K": 14}, "undoped_seebeck_coefficient_with_scattering_by_density_of_states_microvolt_per_K": {"300 K": 10, "600 K": 18, "900 K": 21}, "undoped_seebeck_coefficient_by_axis_microvolt_per_K": {"a": {"300 K": 15, "600 K": 29, "900 K": 38}, "b": {"300 K": -5, "600 K": -10, "900 K": -16}, "c": {"300 K": -6, "600 K": -8, "900 K": -12}}, "undoped_conductivity_over_relaxation_time_1e18_per_ohm_m_s": {"300 K": 350, "600 K": 340, "900 K": 340}, "undoped_conductivity_over_relaxation_time_by_axis_1e18_per_ohm_m_s": {"a": {"300 K": 570, "600 K": 560, "900 K": 550}, "b": {"300 K": 450, "600 K": 450, "900 K": 450}, "c": {"300 K": 21, "600 K": 20, "900 K": 20}}, "undoped_carriers_of_each_sign_per_cm3": {"300 K": 1.2e+21, "600 K": 1.2e+21, "900 K": 1.3e+21}, "fermi_level_below_the_valence_band_top_eV": {"300 K": [0.34, 0.34, 0.36, 0.49], "600 K": [0.34, 0.34, 0.36, 0.49], "900 K": [0.35, 0.35, 0.36, 0.49]}, "conductivity_mass_in_electron_masses": {"300 K": [0.18, 0.18, 0.18, 0.21], "600 K": [0.18, 0.18, 0.18, 0.22], "900 K": [0.19, 0.19, 0.19, 0.22]}, "seebeck_mass_in_electron_masses": {"300 K": [0.6, 0.6, 0.56, 0.36], "600 K": [0.65, 0.65, 0.62, 0.45], "900 K": [0.66, 0.66, 0.64, 0.51]}, "highest_power_factor_over_relaxation_time_1e10_W_per_m_K2_s": {"300 K": 1.1, "600 K": 4.6, "900 K": 6.2}, "doping_at_that_power_factor_per_cm3": {"300 K": 1e+17, "600 K": 1e+17, "900 K": 1e+17}, "seebeck_coefficient_at_that_power_factor_microvolt_per_K": {"300 K": 6, "600 K": 12, "900 K": 14}, "overlap_of_these_bands_eV": 0.94}, "ground_state": {"method": "r²SCAN", "program": "dft", "energy_above_hull_meV_per_atom": 0, "magnetic_order": "none"}, "notes_on_the_results": {"notes": ["The undoped crystal's own electrons and holes change the coefficient by 10 μV/K or more up to 10²¹ per cm³ at 300 K, up to 10²¹ at 600 K and up to 10²¹ at 900 K, and the second set's often at heavier doping and lower temperature too. Those values hang on the overlap, and on giving electrons and holes the same relaxation time. r²SCAN can close a real gap. HSE06 gives these bands no gap.", "The bands have an overlap of 0.94 eV, against an overlap of 1.34 eV without spin–orbit coupling. A narrow gap or an overlap can change much with the method, and these results with it.", "Within 0.3 eV of their top, the valence bands have maxima at a point near k = (0.5, 0.38, 0.5) (4 valleys). Here k is in the reciprocal axes of the conventional cell. Valleys with a barrier of under 15 meV between them count as one.", "BoltzTraP2 interpolated the bands from 659 k-points that symmetry leaves distinct, and misses further points in and around the overlap by about 7 meV.", "If the real crystal has a gap, even HSE06 may leave it too narrow or closed, since the structure was relaxed without one, which can move the bonds that set it.", "The undoped values hang on the overlap, and the coefficient above all on the assumption that electrons and holes have the same relaxation time.", "The values without an axis are for grains of all orientations side by side. It can conduct under 5% as well along c as it does at best, so the coefficient there is of little use, and a few carriers of the other sign can set it.", "The highest power factor is sought among the dopings of 10¹⁷ to 10²¹ per cm³ that give the coefficient the carriers' own sign, and leave the Fermi level within 0.5 eV of the overlap. At 300, 600 and 900 K it is still rising at one of those limits. At 300, 600 and 900 K its coefficient is under 100 μV/K in size, so the carriers' own conduction of heat would leave a poor thermoelectric."]}, "run_times": {"this_property": ["r²SCAN+SOC single point with band energies, 3 runs (5 atoms, 1,125 k-points): from 6 s (bands at 292 k-points) to 8 s (bands at 264 k-points) on 16 vCPUs (AMD EPYC), summing to 21 s.", "BoltzTraP2, band interpolation and Boltzmann transport (5 atoms, 4 bands, 659 irreducible k-points): 12 s on 4 vCPUs (AMD EPYC).", "BoltzTraP2, band interpolation and search for valleys (5 atoms, 4 bands, 659 irreducible k-points): 10 s on 4 vCPUs (AMD EPYC).", "Together these used 7.1 vCPU-minutes."]}}